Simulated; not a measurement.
{"formula": "HgCd3Se4", "space_group": "P-43m", "property": "piezoelectric response", "method": {"name": "r²SCAN+rVV10, from the Berry phases and stresses of strained cells, the Born charges and the vibrations at Γ, at 0 K, with the response to a field in r²SCAN", "program": "dft", "known_error": "In our tests of r²SCAN on three crystals like wurtzite, d₃₃ was 2 to 20% from the measured one, and a soft crystal's coefficients, or those whose electrons' and atoms' parts largely cancel, can be much further off."}, "notes": ["The coefficients are the independent ones of one domain, in Voigt's notation, with x along a and y in the plane of a and b. e is for a held strain, and d for a free crystal.", "The values leave out spin–orbit coupling.", "The remaining notes are on the crystal's structure and ground state.", "Without spin–orbit coupling, a narrow gap in r²SCAN+rVV10 of a compound of Sb, Te, Hg or Tl can be too wide as well as too narrow.", "With spin–orbit coupling a gap in r²SCAN+rVV10 is usually too narrow, so it needn't be nearer the real one than the gap without."], "caution": "Some of these results are doubtful; see the notes after them.", "structure": {"cell": {"a": 6.113}, "sites": [["Hg", "1a", 0, 0, 0], ["Cd", "3c", 0, 0.5, 0.5], ["Se", "4e", 0.2516, 0.2516, 0.2516]], "relaxed_in": "r²SCAN+rVV10", "starting_structure": "a calculated one from the Alexandria database"}, "values": {"largest_longitudinal_e_C_per_m2": null, "largest_longitudinal_d_pC_per_N": null, "largest_shear_d_pC_per_N": null, "size_of_hydrostatic_d_pC_per_N": null, "largest_longitudinal_g_mV_m_per_N": null, "largest_thickness_coupling_k2_percent": null, "largest_shear_thickness_coupling_k2_percent": null, "largest_clamped_film_e31f_C_per_m2": null, "largest_harvesting_figure_GPa": null, "e_C_per_m2": null, "d_pC_per_N": null}, "ground_state": {"method": "r²SCAN+rVV10", "program": "dft", "energy_above_hull_meV_per_atom": 9, "magnetic_order": "none"}, "notes_on_the_results": {"notes": ["The numbers that follow are only as calculated, and are too unsure to count as results. The response to a field didn't converge with the k-points. The DFT code puts the error of ε∞ at 0.67.", "Piezoelectric stress coefficient: e₁₄ = 0.27 C/m². Strain coefficient, for a free crystal, as calculated but too unsure to count: d₁₄ = 12.6 pC/N.", "Elastic constants, with the atoms free and no field: C₁₁ = 64.0, C₁₂ = 49.0 and C₄₄ = 21.0 GPa.", "The longitudinal e is largest in size along [111], at +0.31 C/m². Of that, −0.84 comes from the electrons with the atoms held, and +1.15 from the atoms' shifts, to which the vibration at 157 cm⁻¹ (56% Se and 42% Cd, by kinetic energy) gives +0.83.", "A plate's most nearly longitudinal thickness vibration has a coupling k² of up to 1.0%, with the plate's normal along [111]. Along it, the static permittivity with the cell held is 13.2, and the stiffness against stretching is 82 GPa. A shear thickness vibration's k² is up to 2.8%, with the normal along [110]. Its motion is along (x, y, z) = (0.00, 0.00, 1.00), with an e of 0.27 C/m² in size and a stiffness at zero field of 21.0 GPa. The static permittivity along that normal is 13.2.", "In a film that its substrate holds in the plane, the transverse coefficient e₃₁,f, which is the charge on its faces for a stretch in the plane, is up to 0.30 C/m² in size, with the film's normal along [111]. With that normal, e₃₁,f is −0.30 C/m² for any stretch in the plane. Of the −0.30, +0.83 comes from the electrons with the atoms held, and −1.13 from the atoms' shifts, to which the vibration at 157 cm⁻¹ (56% Se and 42% Cd, by kinetic energy) gives −0.82. The harvesting figure e₃₁,f²/ε is up to 0.8 GPa, with the normal along [111], where the film's relative permittivity is 13.4.", "In size, the largest longitudinal d is 7.3 pC/N, along [111]. The largest voltage coefficient g of a plate with electrodes on its faces, which is d over the free crystal's permittivity, both along its normal, is 60.5 mV m/N, along [111]. The largest shear coefficient of any cut is 12.6 pC/N in size, with the field along [001], and the shear in the plane normal to the field. The crystal isn't polar, so an equal pressure on all sides gives no polarisation.", "The electrons' and the atoms' parts largely cancel, so e and the figures that follow from it are rough."]}, "run_times": {"this_property": ["r²SCAN+rVV10 finite-difference Γ-point phonons with their ground state (8 atoms, 256 k-points): 82 s on 16 vCPUs (AMD EPYC).", "r²SCAN DFPT permittivity and Born charges with their ground state, 2 runs (8 atoms): 3.3 min (256 k-points, 600-point k-mesh for the field's response in a reduced basis) and 8.6 min (686 k-points, 1,600-point k-mesh for the field's response in a reduced basis) on 16 vCPUs (AMD EPYC).", "r²SCAN+rVV10 single point with Berry-phase polarisation, 3 runs (8 atoms, 8×8×8 k-mesh): 31 to 53 s each on 16 vCPUs (AMD EPYC), summing to 2.1 min.", "Together these used 4.1 vCPU-hours."]}}